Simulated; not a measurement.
{"formula": "V12Fe3Co", "space_group": "Pmmm", "property": "altermagnetism and spin splitting", "method": {"name": "r²SCAN", "program": "dft", "known_error": "Its classing of a given order agreed with a second analysis for all 137 antiferromagnets in our tests, so it is as sure as the calculated order and structure."}, "notes": ["The remaining notes are on the crystal's structure and ground state.", "r²SCAN puts the magnetic metals Cr, Fe and Co too low in energy beside many of their compounds, so one that has been made can seem unstable, most of all where that element is among its competing phases.", "r²SCAN can give a metal moments that are too large, or that the real one lacks, and can choose the wrong order."], "values": {"is_altermagnet": false, "largest_spin_moment_within_a_sphere_μB": 1.59}, "structure": {"cell": {"a": 4.632, "b": 4.632, "c": 9.268}, "sites": [["V", "2i", 0.25, 0, 0], ["V", "2j", 0.2498, 0, 0.5], ["V", "2r", 0, 0.5, 0.126], ["V", "2r", 0, 0.5, 0.3757], ["V", "4v", 0.5, 0.2494, 0.2505], ["Fe", "1f", 0.5, 0.5, 0], ["Fe", "2q", 0, 0, 0.2509], ["Co", "1h", 0.5, 0.5, 0.5]], "relaxed_in": "r²SCAN", "starting_structure": "a guess, made by putting other elements into another crystal's structure, and relaxing or resizing it with learned potentials"}, "ground_state": {"method": "r²SCAN", "program": "dft", "energy_above_hull_meV_per_atom": 10, "magnetic_order": "antiferromagnetic"}, "notes_on_the_results": {"notes": ["In the calculated order, spins are parallel out to 4.02 Å, and opposed in 1/5 of the Fe2–Fe2 pairs at 4.63 Å and in none of the Fe1–Fe1 pairs at 4.63 Å. An element's sites are numbered as they come in the structure. The real crystal's pattern can be another.", "It isn't an altermagnet, since a translation takes one spin's atoms to the other's, which makes the two spins' bands the same at every k-point. None of the orders that were searched is one."]}}